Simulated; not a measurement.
{"formula": "La8PdAg2", "space_group": "C2/m", "property": "relaxed structure and formation energy", "method": {"name": "r²SCAN", "program": "dft", "known_error": "On alloys and other crystals with few anions or none in our tests, it missed measured formation enthalpies by 0.05 eV per atom and volumes by 1.5% on average. Its competing phases and elements may have used any of our builds. Put on one zero, their energies agreed within 0.13 meV per atom in nine of ten, but about one magnetic run in fifty ended in another state."}, "notes": ["A learned potential took the relaxation's first steps, and DFT finished it. No distortion of lower symmetry was looked for, except any that an order of spins or orbitals brings, so the crystal may be unstable against one.", "The hull is built from a list of measured and predicted phases of these elements, in the same method. Most of those were relaxed by a learned potential and then loosely by DFT, which in a few left the potential's cell as it was.", "In our tests the cohesive energies of 22 transition metals missed by 0.4 eV per atom on average, and a compound carries its elements' errors in proportion.", "The states at the Fermi level are averaged over about 0.1 eV.", "A label such as La1 counts that element's sites, in the structure's order.", "The formation energy is relative to double hcp La, fcc Pd (ferromagnetic in r²SCAN, unlike the real metal; the moments lower that metal by about 10 meV per Pd atom) and fcc Ag.", "Our list of phases has no other structure of this formula, so none was compared."], "values": {"formation_energy_eV_per_atom": -0.236, "energy_above_hull_meV_per_atom": 25, "cohesive_energy_eV_per_atom": 3.99, "band_gap_eV": 0.0, "states_at_fermi_level_per_eV_per_atom": 0.84, "unenhanced_sommerfeld_coefficient_mJ_per_K2_per_mol_of_atoms": 1.99, "density_g_per_cm3": 6.92, "volume_Å3_per_atom": 31.25, "magnetic_order": "none", "dimensions_of_bonding": 3, "is_polar": false, "nearest_neighbours_Å": {"La–Ag": 3.03, "La–Pd": 3.11}, "neighbours": {"La1": "1 Pd at 3.11 Å, 2 Ag at 3.37 Å and 8 La at 3.52 to 3.93 Å", "La2": "3 Ag (1 at 3.03 and 2 at 3.35 Å), 1 Pd at 3.19 Å and 7 La at 3.44 to 4.03 Å", "La3": "3 Ag (1 at 3.11 and 2 at 3.79 Å) and 9 La at 3.44 to 4.06 Å [1 more Ag at 4.06 Å]", "La4": "1 Ag at 3.04 Å, 2 Pd at 3.14 Å and 10 La at 3.22 to 4.19 Å", "Pd": "8 La (2 at 3.11, 4 at 3.14 and 2 at 3.19 Å) [cube]", "Ag": "9 La (7 at 3.03 to 3.37 and 2 at 3.79 Å)"}, "energy_above_that_mixture_meV_per_atom": 25}, "structure": {"cell": {"a": 19.197, "b": 5.398, "c": 7.061, "beta": 109.99}, "sites": [["La", "4i", 0.0896, 0, 0.46], ["La", "4i", 0.1679, 0, 0.0129], ["La", "4i", 0.2969, 0, 0.6666], ["La", "4i", 0.4798, 0, 0.2032], ["Pd", "2a", 0, 0, 0], ["Ag", "4i", 0.331, 0, 0.2661]], "relaxed_in": "r²SCAN", "before_relaxation": {"source": "a calculated one from the Alexandria database", "space_group": "C2/m", "cell": {"a": 19.106, "b": 5.391, "c": 7.08, "beta": 109.48}, "sites": [["La", "4i", 0.0898, 0, 0.462], ["La", "4i", 0.1663, 0, 0.009], ["La", "4i", 0.2977, 0, 0.6714], ["La", "4i", 0.481, 0, 0.2086], ["Pd", "2a", 0, 0, 0], ["Ag", "4i", 0.3298, 0, 0.2677]]}}, "notes_on_the_results": {"notes": ["No lower state came from starting with parallel or opposed spins."]}, "run_times": {"relaxation_and_ground_state": ["The learned potential PET-MAD, first guess at the structure, which DFT may not use (11 atoms): 12 s on 4 vCPUs (AMD EPYC).", "r²SCAN single point, 3 runs (11 atoms): from 26 s (120 k-points, light settings) to 59 s (36 k-points, spin-polarised) on 4 vCPUs (Intel Xeon), summing to 1.9 min.", "r²SCAN single point, 9 runs: from 18 s (11 atoms, 120 k-points, spin-polarised, light settings) to 67 s (22 atoms, 60 k-points, spin-polarised, light settings) on 16 vCPUs (Intel Xeon), summing to 5.5 min.", "r²SCAN relaxation (11 atoms, 144 k-points, 7 steps): 37 s on 16 vCPUs (Intel Xeon).", "r²SCAN single point with band energies (11 atoms, 144 k-points, bands at 204 k-points): 41 s on 16 vCPUs (Intel Xeon).", "Together these used 1.9 vCPU-hours."]}}